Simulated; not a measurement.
{"step": "cyclo[C(CH3)CH2CH2CH2CH2]* → cyclo[C(CH3)CH2CH2CH2CH]* + H*", "face": "Ir(111)", "about": "Part of a network of reactions for the thermal atomic layer deposition of Ir on itself. The slab was cut from the crystal at rev-vdW-DF2's lattice (a = 3.859 Å), and is 11.1 Å thick, with its lowest 67% of atoms held. In rev-vdW-DF2's tests of this slab with Cl, CO and an adatom, a finer k-mesh than the energies' moved an energy of adsorption by up to 0.02 eV (1.0%), a wider cell (where the site was the same) by 0.05 eV (2.3%), and more held layers by 0.06 eV (2.9%), where the percentages are of those energies' mean size.", "method": "Plane-wave PAW DFT in our DFT code. rev-vdW-DF2 made the structures and vibrations, from starts that learned potentials proposed, and r²SCAN+rVV10, optB88-vdW and RPBE are single points on those structures. optB88-vdW is close kin to rev-vdW-DF2, so their agreement shows little, and RPBE has no dispersion, so it binds large fragments too weakly. A star marks what is adsorbed. Each fragment is alone in its cell on a clean face, where a film that grows is crowded and rough. Energies are electronic, with no zero-point energy unless they say so. The slab is Ir96, with its lowest 64 atoms held, in a cell of 1.03 nm² by 30 Å, with a dipole correction. Its k-mesh is 2×2 shifted for structures and 3×3 shifted for energies, which are extrapolated from a Gaussian smearing of 0.2 eV. Each energy had a search for lower electronic states. rev-vdW-DF2's also tested for a magnet, and the other methods have spin only where it found one. Wavenumbers are with the slab held still, so by the reduced mass the stretch of a bond to one of its atoms is too low, by up to about half where that atom is much the lighter. Reactants and products are each at their lowest found, and apart, from runs that aren't among those timed here. Atoms count as bonded within 1.22 times the sum of their covalent radii plus 0.1 Å, and hollows of different stacking aren't told apart.", "search": "The learned potential PET-MAD began 18 scans and 40 guesses with the bonds half made, and refined the lowest, which it also tried at 24 other places. DFT tried 3 of the lowest paths, and a lower one may exist. Moves between sites and conformers are taken to be faster than the step. One calculator jumped between all these structures, which is the likely cause of any warning on its trajectory's energy.", "known_errors": ["Against 15 barriers of small molecules on Ru, Rh, Ir and NiAl, derived from measurements (three are those of functionals that match molecular beams, one of them RPBE), the mean absolute error was 0.41 eV (46% of the mean size) in rev-vdW-DF2, 0.50 (55%) in r²SCAN+rVV10, 0.35 (39%) in optB88-vdW and 0.16 (18%) in RPBE. On average rev-vdW-DF2 put the 7 from the gas 0.56 eV (77%) too low, the 5 splittings on the surface 0.29 eV (31%) too low and the 3 recombinations 0.28 eV (22%) too high. In rev-vdW-DF2, 29 differences between them of over 0.2 eV (0.87 on average) were 58% off, and 86% had the right sign. So rev-vdW-DF2 missed our pass mark (0.2 eV and 25%, with differences under 50% off and 85% right in sign). RPBE met it. Trends between faces are barely tested. No measured case had a halogen, a precursor or a large ligand, or was on Mo or a silicide.", "A random 162 steps were searched again on PET-MAD alone, about three times as hard and from another seed. In rev-vdW-DF2 its top was over 0.1 eV lower (about 14% of a typical barrier) in 24, and that much higher in 11. Only 10 of the lower ones were converged saddles that lead to the products, and those were at most 0.5 eV lower.", "As a test of the program alone, VASP made r²SCAN+rVV10 single points on the same structures for 1099 steps of smaller fragments without spin. Its barriers differed from our DFT code's by a mean 0.004 eV (0.6% of their mean size), and by at most 0.03."], "outcome": "The top is a saddle that was converged on DFT's forces, with a negative curvature along its mode. DFT relaxations from its two sides gave the structures before and after it. Those could stop at 0.05 eV/Å, so either may be a shelf and no true minimum.", "top_above_the_reactants_eV": {"rev-vdW-DF2": 0.36, "r²SCAN+rVV10": 0.32, "optB88-vdW": 0.44, "RPBE": 0.39, "range": "0.12 eV, 32% of their mean size (0.12 eV without RPBE)"}, "reaction_energy_eV": {"rev-vdW-DF2": -0.42, "r²SCAN+rVV10": -0.49, "optB88-vdW": -0.37, "RPBE": -0.34, "range": "0.15 eV, 37% of their mean size (0.12 eV without RPBE)", "signs": "agree"}, "rates": {"about": "By transition-state theory, at kT/h over the highest in free energy of the top and the two sides, with no tunnelling, diffusion or count of equivalent paths. Where two fragments meet, a constant is per site, and is to be multiplied by both coverages. The adsorbate's atoms vibrate harmonically on a rigid slab, with imaginary modes and those under 50 cm⁻¹ raised to that, which understates the entropy of what is loosely bound.", "°C": [200, 300, 400], "forward": {"rev-vdW-DF2_zero_point_change_to_the_top_eV": -0.08, "rev-vdW-DF2_prefactor_over_the_top_at_300_°C_per_s": "6.8e+12", "log10_rate_constant_per_s": {"rev-vdW-DF2": [9.8, 10.4, 10.8], "r²SCAN+rVV10": [10.2, 10.7, 11.1], "optB88-vdW": [9.0, 9.7, 10.2], "RPBE": [9.4, 10.1, 10.5], "range": [1.2, 1.0, 0.9], "range_without_RPBE": [1.2, 1.0, 0.9]}}, "backward": {"rev-vdW-DF2_zero_point_change_to_the_top_eV": 0.0, "rev-vdW-DF2_prefactor_over_the_top_at_300_°C_per_s": "8.8e+12", "log10_rate_constant_per_s": {"rev-vdW-DF2": [4.5, 6.0, 7.1], "r²SCAN+rVV10": [4.2, 5.8, 6.8], "optB88-vdW": [4.3, 5.8, 6.9], "RPBE": [5.1, 6.5, 7.5], "range": [0.9, 0.7, 0.7], "range_without_RPBE": [0.3, 0.2, 0.3]}}}, "in_rev-vdW-DF2": {"apart": {"cyclo[C(CH3)CH2CH2CH2CH2]*": "C to 1 Ir", "cyclo[C(CH3)CH2CH2CH2CH]*": "C to 1 Ir (×2)", "H*": "H to 1 Ir"}, "along_the_path": {"before": {"eV_against_the_top_on_the_structures_mesh": -0.31, "parting_C15–H17_Å": 1.14, "bonded": "C to 1 Ir"}, "top": {"eV_against_the_top_on_the_structures_mesh": 0.0, "parting_C15–H17_Å": 1.42, "bonded": "C to 1 Ir (×2); H to 1 Ir"}, "after": {"eV_against_the_top_on_the_structures_mesh": -0.64, "parting_C15–H17_Å": 2.46, "bonded": "C to 1 Ir (×2); H to 2 Ir"}}, "at_the_top": {"bonds_to_the_slab_Å": {"C5–Ir(s)": [2.16], "C15–Ir(s)": [2.36], "H17–Ir(s)": [1.63]}, "own_bonds_Å": {"C1–C5": 1.53, "C5–C6": 1.55, "C6–C9": 1.52, "C9–C12": 1.52, "C5–C15": 1.55, "C12–C15": 1.54}, "bader_charge_e": 0.05, "bader_charges_e": {"C1": 0.01, "C5": -0.07, "C6": 0.03, "C9": 0.02, "C12": 0.04, "C15": -0.09}, "work_function_eV": {"clean": 5.75, "with_it": 4.61}, "d_band_centre_of_the_bonded_atoms_when_clean_eV": -2.13, "largest_move_of_a_slab_atom_Å": 0.16, "wavenumbers_cm-1": "578i 78 86 99 151 208 241 292 299 356 419 457 524 606 628 779 797 824 874 904 954 972 1013 1020 1048 1086 1100 1142 1170 1199 1231 1251 1276 1289 1343 1388 1405 1413 1419 1425 2062 2567 2873 2891 2918 2924 2934 2956 2976 2983 2988", "structure_Å": "C1 0.00 0.00 2.91; H2 0.51 -0.97 2.81; H3 -1.01 -0.10 2.48; H4 -0.12 0.21 3.99; C5 0.80 1.13 2.25; C6 2.15 1.34 3.00; H7 2.04 0.94 4.02; H8 2.99 0.80 2.53; C9 2.36 2.84 3.07; H10 3.09 3.17 3.82; H11 2.77 3.23 2.09; C12 0.95 3.40 3.27; H13 0.66 3.27 4.33; H14 0.86 4.46 3.02; C15 0.05 2.48 2.42; H16 -0.94 2.30 2.87; H17 -0.59 3.51 1.68; Ir(s) 1.10 0.73 0.16; Ir(s) -0.23 3.07 0.15"}}, "run_times": ["a search for a fragment's poses with the learned potential PET-MAD (113 atoms): 424 s on 16 vCPUs (AMD EPYC).", "a search for a step's saddles with the learned potential PET-MAD (113 atoms): 496 s on 16 vCPUs (AMD EPYC).", "rev-vdW-DF2 search for a saddle and its ends in our DFT code, with the learned potential PET-MAD choosing the steps (113 atoms): 1,060 s on 16 vCPUs (AMD EPYC).", "rev-vdW-DF2 relaxation of a slab in our DFT code (96 atoms): 58 s on 16 vCPUs (AMD EPYC).", "rev-vdW-DF2 single point on a slab in our DFT code, with a search for lower electronic states, 3 runs (96 to 113 atoms): 37 to 456 s each on 16 vCPUs (AMD EPYC).", "r²SCAN+rVV10 single point on a slab in our DFT code, with a search for lower electronic states, 2 runs (96 to 113 atoms): 234 to 276 s each on 16 vCPUs (AMD EPYC).", "optB88-vdW single point on a slab in our DFT code, with a search for lower electronic states, 2 runs (96 to 113 atoms): 70 s each on 16 vCPUs (AMD EPYC).", "RPBE single point on a slab in our DFT code, with a search for lower electronic states, 2 runs (96 to 113 atoms): 52 to 71 s each on 16 vCPUs (AMD EPYC).", "rev-vdW-DF2 force constants of an adsorbate by finite differences in our DFT code, 3 runs (113 atoms): 666 to 861 s each on 16 vCPUs (AMD EPYC)."]}